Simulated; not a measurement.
{"formula": "Rb3As", "space_group": "P6_3/mmc", "property": "relaxed structure and formation energy", "method": {"name": "r²SCAN+rVV10", "program": "dft", "known_error": "On compounds with a large volume per atom in our tests, it missed measured formation enthalpies by 0.06 eV per atom and volumes by 1.7% on average. Its competing phases and elements may have used one too. Put on one zero, their energies agreed within 0.13 meV per atom in nine of ten, but about one magnetic run in fifty ended in another state."}, "notes": ["A learned potential took the relaxation's first steps, and DFT finished it. No distortion of lower symmetry was looked for, except any that an order of spins or orbitals brings, so the crystal may be unstable against one.", "The hull is built from a list of measured and predicted phases of these elements, in the same method. Most of those were relaxed by a learned potential and then loosely by DFT, which in a few left the potential's cell as it was.", "A label such as Rb1 counts that element's sites, in the structure's order.", "The formation energy is relative to bcc Rb and grey As."], "caution": "Some of these results are doubtful; see the notes after them.", "structure": {"cell": {"a": 6.023, "c": 10.624}, "sites": [["Rb", "2b", 0, 0, 0.25], ["Rb", "4f", "1/3", "2/3", 0.5818], ["As", "2c", "1/3", "2/3", 0.25]], "relaxed_in": "r²SCAN+rVV10", "before_relaxation": {"source": "a calculated one from the Materials Project", "space_group": "P6_3/mmc", "cell": {"a": 6.081, "c": 10.733}, "sites": [["Rb", "2b", 0, 0, 0.25], ["Rb", "4f", "1/3", "2/3", 0.5804], ["As", "2c", "1/3", "2/3", 0.25]]}}, "values": {"formation_energy_eV_per_atom": -0.417, "energy_above_hull_meV_per_atom": 0, "cohesive_energy_eV_per_atom": 1.81, "band_gap_eV": 0.14, "gap_is_direct": false, "least_direct_gap_eV": 0.32, "density_g_per_cm3": 3.3, "volume_Å3_per_atom": 41.72, "magnetic_order": "none", "dimensions_of_bonding": 3, "is_polar": false, "nearest_neighbours_Å": {"Rb–As": 3.48}, "neighbours": {"Rb1": "3 As at 3.48 Å [RbAs₃ trigonal plane]", "Rb2": "4 As (1 at 3.53 and 3 at 3.91 Å) and 7 Rb (1 at 3.57, 3 at 3.89 and 3 at 3.91 Å) [RbAs₄ tetrahedron, uneven bonds, angles 101 to 117°]", "As": "11 Rb (3 at 3.48, 2 at 3.53 and 6 at 3.91 Å)"}, "lowest_mixture_of_other_formulas": [{"formula": "Rb5As2", "space_group": "Ibam", "share_of_atoms": 0.875, "formation_energy_eV_per_atom": -0.39, "structure_is_from": "Alexandria"}, {"formula": "Rb", "share_of_atoms": 0.125}], "energy_above_that_mixture_meV_per_atom": -76}, "measured": ["Measured at an unlisted temperature: a = 6.052 Å and c = 10.730 Å (Gnutzmann et al., Zeitschrift für anorganische und allgemeine Chemie 309, 210, 1961; COD 1537336). The relaxed volume is 1.9% smaller. Only the cell is compared, since that entry's coordinates are uncertain."], "notes_on_the_results": {"notes": ["With a gap as narrow as this crystal's, r²SCAN+rVV10 can put the wrong valley lowest, as it does in Ge.", "Another structure of this formula, one built by analogy with a form of Cs₃As, in space group P6_3cm, lies 3 meV per atom below the crystal, which counts as a tie, and has nearly the same volume.", "The relaxed crystal is itself among the listed phases, one from the Materials Project, and the Materials Project or the COD lists a sample in its space group.", "No moments survive from a start with parallel spins.", "The band gap is indirect, from M to Γ. The least direct gap lies at Γ.", "In r²SCAN+rVV10, a gap as narrow as this crystal's is often half the real one, or less."]}, "run_times": {"relaxation_and_ground_state": ["r²SCAN+rVV10 single point, 3 runs (8 atoms, 48 k-points): from 6 s (light settings) to 9 s (spin-polarised) on 4 vCPUs (AMD EPYC), summing to 22 s.", "r²SCAN+rVV10 relaxation (8 atoms, 75 k-points, 5 steps): 14 s on 4 vCPUs (AMD EPYC).", "r²SCAN+rVV10 relaxation (8 atoms, 144 k-points, 2 steps): 5 s on 16 vCPUs (AMD EPYC).", "r²SCAN+rVV10 single point with band energies (8 atoms, 75 k-points, bands at 56 k-points): 6 s on 16 vCPUs (AMD EPYC).", "r²SCAN+rVV10 single point with band energies (8 atoms, 75 k-points, bands at 18 k-points): 9 s on 4 vCPUs (AMD EPYC).", "Together these used 5.9 vCPU-minutes."]}}